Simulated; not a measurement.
{"title": "H₂O breaking the Ge–Ge back bond of (*Ge)₂(*GeH)Ge(OH), with a second H₂O as the proton's relay, on Ge(100)-(2×1), with one H on each dimer atom", "sort": "cleavage of a back bond", "process": "chemical etching, by neutral molecules or atoms in a vacuum, with no ions, light or solvent", "equation": "(*Ge)₂(*GeH)Ge(OH) + H₂O(g) + H₂O(g) → (*Ge)(*GeH)Ge(OH)₂ + *GeH + H₂O(g)", "notation": "A star marks an atom that is bound to the rest of the solid, a dot a dangling bond, and (g) one molecule or atom in the gas.", "surface": "Ge(100)-(2×1), with one H on each dimer atom. On the reacting Ge atom, OH took the place of H.", "molecules": ["H₂O, water"], "series": [{"series": "A molecule breaks one of a surface atom's bonds (the etchant: H₂O; the surface: Ge(100)-(2×1), with one H on each dimer atom; the site: 1; the bond: to *Ge (a back bond); the atom's end groups: (OH); the atom's bonds to the solid: 3)", "what_changes": "the proton's relay", "here": "H₂O"}, {"series": "A molecule breaks one of a surface atom's bonds (the etchant: H₂O; the proton's relay: H₂O; the surface: Ge(100)-(2×1), with one H on each dimer atom; the site: 1; the atom's end groups: (OH); the atom's bonds to the solid: 3; the kind of bond: one to the solid)", "what_changes": "the bond", "here": "to *Ge (a back bond)"}, {"series": "A molecule breaks one of a surface atom's bonds (the etchant: H₂O; the proton's relay: H₂O; the surface: Ge(100)-(2×1), with one H on each dimer atom; the site: 1; the bond: to *Ge (a back bond); the atom's bonds to the solid: 3)", "what_changes": "the atom's end groups", "here": "(OH)"}, {"series": "A molecule breaks one of a surface atom's bonds (the etchant: H₂O; the proton's relay: H₂O; the atom's end groups: (OH); the atom's bonds to the solid: 3; the kind of bond: one to the solid)", "what_changes": "the surface and its site, and where an atom has unlike bonds the one that breaks", "here": "Ge(100)-(2×1), with one H on each dimer atom; site 1; (*Ge)₂(*GeH)Ge(OH); bond to *Ge (a back bond)"}, {"series": "A molecule breaks one of a surface atom's bonds (the etchant: H₂O; the proton's relay: H₂O; the surface: Ge(100)-(2×1), with one H on each dimer atom; the site: 1; the atom's end groups at first: (OH); the kind of bond: one to the solid; the earlier steps' gas: H₂O)", "what_changes": "the number of earlier steps on that atom, and where an atom has unlike bonds the one that breaks", "here": "0, (*Ge)₂(*GeH)Ge(OH), bond to *Ge (a back bond)"}], "method": {"slab": "The slab was cut from the bulk crystal, with 7 atomic layers and an H-capped back. The lowest 2 layers and their H are held. For this record DFT relaxed all but the 32 held atoms of the slab's 81 (Ge₅₆H₂₄O), in a periodic cell of 11.31 by 11.31 Å at 90° (1.28 nm²) that is 27.5 Å high. The cell's sides and the held atoms' places were set beforehand, with our DFT code, another plane-wave PAW code.", "dft": "Plane-wave PAW DFT in VASP 6.6.1, with a cutoff of 500 eV, a 2×2 mesh of k-points shifted from Γ by 0.5 and 0.5 of a step, Gaussian smearing of 0.01 eV and a dipole correction. Each gas is one molecule in a box, at the same cutoff. The PAW datasets are VASP's Ge_GW, Ge_d, H_GW and O_GW_new, whose projectors are applied in real space on slabs. Of an element's two, the one with the d shell as valence is for its atoms in the bonds that the search named, those that leave, those bound to N, O or F before the step, and a gas's. Structures were converged on r²SCAN+rVV10's own forces, to 0.045 eV/Å unless a doubt says otherwise, by our optimiser, in which a learned potential only chooses the next point. Each energy is then a single point from a fresh start, with its total moment held at a whole number. Where a closed shell on a slab had orbitals that polarise easily, or a narrow gap, a start with opposed moments was tried too, and a triplet if that won, if the gap was narrow or, in r²SCAN+rVV10, if one atom had filled and empty levels close together. A molecule with a small gap was tried at other total moments. Other methods began from r²SCAN+rVV10's moments, and on a slab kept an open shell's total. The lowest state is given, and that search can miss a lower one. The values in HSE06-D3(BJ), rev-vdW-DF2 and RPBE are such single points on r²SCAN+rVV10's structures, and not those methods' own minima or saddles. RPBE has no dispersion term, so can put a state that dispersion binds, as it does a large adsorbed molecule, far too high. Short launches in RPBE start each run, seed its spins, and print the charges of r²SCAN+rVV10's orbitals, which they then hold still. Their energies and forces, of which VASP can warn, aren't used. HSE06's exact exchange is on VASP's coarser grid (PRECFOCK = Fast), which by an estimate puts about 1% of such cases off by 0.02 to 0.05 eV, or over 10% of a small value.", "search": "Paths were searched with the potential PET-MAD (PET-MAD-S 1.6, learned from r²SCAN without spin), with D3(BJ) added. From 2 choices of reacting atoms it relaxed 179 poses with the bonds half made, tried to climb from 26 of them to saddles, and drove the bonds from 16 other starts, and found 33 paths, repeats included. 5 of the lowest paths were then tried in DFT. The record gives one that runs downhill from the gas if there is one, and otherwise the lowest, preferring those without side reactions. Each saddle has a negative curvature in DFT, and was followed down on both sides. A lower path, or another reaction altogether, may exist. Any barrier between the gas and the path's start wasn't searched for in DFT. Beside those counts, a second search from 40 new starts, with another learned potential, offered DFT two further paths. The path that is given came from it. The lowest product was also sought by a second search, from new starts. Adsorbed forms were then sought again, by 236 relaxations on PET-MAD, this time also keeping those in which a proton passes to a base. DFT relaxed none of the new forms.", "clusters": "A value “on a cluster” is the slab's in HSE06-D3(BJ), plus the named method's less HSE06-D3(BJ)'s on H20Ge9O3, which is cut from each structure around the reacting atoms, with H on its 12 cut bonds. A gas is its own cluster. Those runs are PySCF's, all-electron and scalar-relativistic (X2C), with density fitting and no counterpoise correction. The functionals are in x2c-TZVPPall with added diffuse functions, and the VV10 and rVV10 terms are evaluated on densities that were converged without them. Whatever the cluster leaves out, such as most of a molecule's binding by dispersion, stays the hybrid's. As a test of the cut, the change from r²SCAN+rVV10 to HSE06-D3(BJ) in the barrier differs by 0.02 eV between cluster and slab, or 1% of that value. In six steps of deposition, ωB97M-V's values on a cluster lay a mean 0.07 eV (6%) from its values on the whole slab in our DFT code, mostly binding more, and 0.19 eV (25%) for one adsorption.", "zero_point_terms": "They are harmonic, from the vibrations of 17 atoms at and around the reacting bonds, with all the others held. DFT's are from central differences of 0.03 Å, which soften the turning of an X–H, so that a free H₂'s or HF's reads up to about 200i cm⁻¹. "}, "known_errors": ["Where 17 saddles from the same search were set against experiments, mostly for small molecules on silicon and metals, r²SCAN+rVV10's energy from the gas was off by 0.38 eV on average (70% of their mean size), and too low in 16. Against seven measured activation energies of eliminations from silanes, halodisilanes and germanes in the gas, r²SCAN+rVV10 with zero-point terms was off by 0.18 eV on average (8%), and missed our mark on the changes between like reactions (0.28 eV off, or about 100% of their mean size). On those molecules ωB97M-V (7%) and CCSD(T) (5%) met our marks. The highest step of one atom's removal didn't predict the measured activation energies of eight whole etches of Si and SiO₂, and missed our mark. Three of those, all by halogens or their atoms, had a stage for which no path to a stable product was found, and the other five were off by 0.8 eV on average (about 80%). These checks, and any counts of repeated searches, are from calculations in our DFT code, another code. The quickest 26 of 28 steps that were searched afresh in both codes had the same sort of outcome, though in one a search found only a part of the path. Their r²SCAN+rVV10 barriers and other energies differed by a mean 0.018 eV (under 2%), and by at most 0.05 eV but for two reaction energies (0.13 and 0.28 eV), whose searches probably found different products. The other 2 weren't compared.", "In a random 44 steps with a whole barrier, a harder search from another seed moved that by a mean 0.04 eV (3%), and lowered no highest saddle by over 0.05 eV, but in two it found only a barrier 0.3 or 0.5 eV (5 or 48%) higher. Of eight with a partial or stray path, it lowered one by 1.05 eV (75% of those barriers' mean). Of 11 with no barrier, it gave a saddle in one. ", "Energies are electronic ones, extrapolated to no smearing, with no zero-point, thermal or entropy terms and no spin–orbit coupling. They hold for this slab and coverage, and the slab's size wasn't varied for this case.", "A lower adsorbed form may still lie nearby. "], "reacting_bonds": {"mechanism_searched": "The reacting Ge atom gains OH, and the Ge atom from which it parts gains H. The proton goes by way of a second H₂O, which takes it and gives up one of its own.", "site_and_mechanism": "by a relay", "bonds_to_form": ["Ge49–O82", "O85–H83", "Ge41–H86"], "bonds_to_break": ["O82–H83", "O85–H86", "Ge49–Ge41"]}, "outcome": "One saddle was found on the path.", "values": [{"quantity": "barrier", "definition": "The energy of the saddle less that of the adsorbed complex. The path itself starts 0.19 eV above the latter, and no barrier between those two was calculated.", "eV": {"r²SCAN+rVV10": 1.91, "HSE06-D3(BJ)": 2.1, "rev-vdW-DF2": 1.8, "RPBE": 1.99, "ωB97M-V on a cluster": 2.2}, "agreement": "The slab's 3 methods with dispersion span 0.30 eV, or 16% of r²SCAN+rVV10's value.", "zero_point_term_to_add_eV": {"r²SCAN+rVV10": -0.16}}, {"quantity": "saddle's energy from the gas", "definition": "The energy of the saddle less that of the reactants apart. It's negative where the saddle lies below the gas's level.", "eV": {"r²SCAN+rVV10": 0.87, "HSE06-D3(BJ)": 1.17, "rev-vdW-DF2": 0.88, "RPBE": 1.85, "ωB97M-V on a cluster": 1.27}, "agreement": "The slab's 3 methods with dispersion agree on the sign, and span 0.30 eV, or 34% of r²SCAN+rVV10's value. RPBE, without dispersion, has the same sign as r²SCAN+rVV10.", "zero_point_term_to_add_eV": {"r²SCAN+rVV10": 0.03}}, {"quantity": "reverse barrier", "definition": "The energy of the saddle less that of the path's end.", "eV": {"r²SCAN+rVV10": 0.98, "HSE06-D3(BJ)": 1.07, "rev-vdW-DF2": 0.87, "RPBE": 1.02, "ωB97M-V on a cluster": 1.27}, "agreement": "The slab's 3 methods with dispersion span 0.20 eV, or 20% of r²SCAN+rVV10's value.", "zero_point_term_to_add_eV": {"r²SCAN+rVV10": -0.05}}, {"quantity": "adsorption energy", "definition": "The energy of the adsorbed complex less that of the reactants apart. It's negative where the gas binds, before it reacts. Only places near the reacting sites were searched.", "eV": {"r²SCAN+rVV10": -1.04, "HSE06-D3(BJ)": -0.92, "rev-vdW-DF2": -0.92, "RPBE": -0.14, "ωB97M-V on a cluster": -0.94}, "agreement": "The slab's 3 methods with dispersion agree on the sign, and span 0.12 eV, or 12% of r²SCAN+rVV10's value. RPBE, without dispersion, has the same sign as r²SCAN+rVV10.", "zero_point_term_to_add_eV": {"r²SCAN+rVV10": 0.19}}, {"quantity": "reaction energy", "definition": "The energy of the products apart less that of the reactants apart. It's negative where the step releases energy. The surface after was relaxed from this path's end, and may not be in its lowest form.", "eV": {"r²SCAN+rVV10": 0.41, "HSE06-D3(BJ)": 0.58, "rev-vdW-DF2": 0.47, "RPBE": 0.85, "ωB97M-V on a cluster": 0.47}, "agreement": "The slab's 3 methods with dispersion agree on the sign, and span 0.17 eV, or 41% of r²SCAN+rVV10's value. RPBE, without dispersion, has the same sign as r²SCAN+rVV10.", "zero_point_term_to_add_eV": {"r²SCAN+rVV10": 0.0}}, {"quantity": "reaction energy before anything leaves", "definition": "The energy of the path's end less that of the reactants apart.", "eV": {"r²SCAN+rVV10": -0.11, "HSE06-D3(BJ)": 0.11, "rev-vdW-DF2": 0.01, "RPBE": 0.84, "ωB97M-V on a cluster": -0.01}, "agreement": "The slab's 3 methods with dispersion disagree on the sign, and span 0.22 eV, or 200% of r²SCAN+rVV10's value. RPBE, without dispersion, has the opposite sign to r²SCAN+rVV10.", "zero_point_term_to_add_eV": {"r²SCAN+rVV10": 0.08}}, {"quantity": "desorption energy of what leaves", "definition": "The energy of the products apart less that of the path's end. It includes the surface's relaxation afterwards, and no barrier to it was searched for.", "eV": {"r²SCAN+rVV10": 0.52, "HSE06-D3(BJ)": 0.47, "rev-vdW-DF2": 0.46, "RPBE": 0.02, "ωB97M-V on a cluster": 0.48}, "agreement": "The slab's 3 methods with dispersion agree on the sign, and span 0.06 eV, or 12% of r²SCAN+rVV10's value.", "zero_point_term_to_add_eV": {"r²SCAN+rVV10": -0.08}}], "rate_constants": {"about": "log₁₀ of rates in s⁻¹ over one saddle at one site, by harmonic transition-state theory. Each takes its method's energies, and r²SCAN+rVV10's quantum vibrations of the atoms that the zero-point terms cover, with those under 50 cm⁻¹ raised to that. The spread is that of the methods with dispersion. It isn't the whole error, since tunnelling, other paths, anharmonic motion and the other atoms' entropy are left out. None is given where a barrier is too low for the theory, or from a molecule that the method binds by under 3kT. They haven't been checked against measurements, and aren't rates of growth or etching.", "tables": [{"of": "From the adsorbed complex over the saddle. The molecule can desorb instead, so this doesn't rank gases by how readily they react.", "rates": [{"celsius": 25, "log10_per_second": {"r²SCAN+rVV10": -17.7, "HSE06-D3(BJ)": -20.8, "rev-vdW-DF2": -15.8, "RPBE": null, "ωB97M-V on a cluster": -22.6}, "spread_in_decades": 6.8}, {"celsius": 250, "log10_per_second": {"r²SCAN+rVV10": -5.2, "HSE06-D3(BJ)": -7.0, "rev-vdW-DF2": -4.1, "RPBE": null, "ωB97M-V on a cluster": -8.0}, "spread_in_decades": 3.9}, {"celsius": 600, "log10_per_second": {"r²SCAN+rVV10": 1.5, "HSE06-D3(BJ)": 0.4, "rev-vdW-DF2": 2.1, "RPBE": null, "ωB97M-V on a cluster": -0.2}, "spread_in_decades": 2.3}]}, {"of": "Backwards from the path's end over the saddle. The molecule can desorb instead, so this doesn't rank gases by how readily they react.", "rates": [{"celsius": 25, "log10_per_second": {"r²SCAN+rVV10": -3.6, "HSE06-D3(BJ)": -5.0, "rev-vdW-DF2": -1.7, "RPBE": null, "ωB97M-V on a cluster": -8.5}, "spread_in_decades": 6.8}, {"celsius": 250, "log10_per_second": {"r²SCAN+rVV10": 3.0, "HSE06-D3(BJ)": 2.2, "rev-vdW-DF2": 4.1, "RPBE": null, "ωB97M-V on a cluster": 0.2}, "spread_in_decades": 3.9}, {"celsius": 600, "log10_per_second": {"r²SCAN+rVV10": 6.5, "HSE06-D3(BJ)": 6.0, "rev-vdW-DF2": 7.1, "RPBE": null, "ωB97M-V on a cluster": 4.8}, "spread_in_decades": 2.3}]}]}, "notes": ["A separate search over sites and conformers found no product of this equation alone that lies more than 0.05 eV below this path's."], "states": {"about": "All of these are r²SCAN+rVV10's, unless a key names another method. An atom's number is its place in the cell, and a bonded neighbour is any atom within about 1.3 times the sum of the covalent radii, which at a saddle can be a mere contact. Energies count from the surface before the step, with any arriving gas far away. An imaginary wavenumber is from DFT's curvature along a direction that the optimiser's model gave, so its size is roughly a lower limit. Stiff vibrations are the harmonic ones above 1300 cm⁻¹, of the atoms around the reacting bonds alone. A slab's gap and edges are those of the whole thin slab at its k-points, surface states and underside included, so they aren't the material's own. Those points omit Γ, so they can overstate even the slab's gap, and serve only to compare states. Where a molecule has no bound empty level, its LUMO is a state of its box. The dipole is the whole cell's, and is positive where its positive end is on top. Bader's charges are left out where their basins were doubtful, and on a slab with covalent bonds between like atoms, where their signs can mislead. Hirshfeld's are on another scale, and are usually several times smaller. ", "in_order": [{"state": "the surface before the step", "is": "a minimum", "lengths_Å": {"Ge49–Ge41": 2.46}, "stiff_vibrations_per_cm": [2065, 2073, 3787], "bonded_neighbours_Å": {"Ge41": "Ge56 2.45, Ge36 2.45, Ge49 2.46, Ge33 2.48", "Ge49": "O80 1.80, Ge42 2.44, Ge41 2.46, Ge52 2.52"}, "hirshfeld_charges_e": {"Ge41": -0.01, "Ge49": 0.17}, "gap_eV": {"r²SCAN+rVV10": 1.39, "HSE06-D3(BJ)": 1.75}, "band_edges_from_the_vacuum_eV": {"r²SCAN+rVV10": {"highest_filled": -4.93, "lowest_empty": -3.55}, "HSE06-D3(BJ)": {"highest_filled": -5.12, "lowest_empty": -3.37}}, "dipole_e_Å": -0.03}, {"state": "the first arriving gas", "is": "a molecule of H₂O", "lengths_Å": {"O82–H83": 0.96}, "stiff_vibrations_per_cm": [1629, 3778, 3882], "bonded_neighbours_Å": {"O82": "H83 0.96, H84 0.96", "H83": "O82 0.96"}, "hirshfeld_charges_e": {"O82": -0.31, "H83": 0.15}, "homo_lumo_gap_eV": {"r²SCAN+rVV10": 7.19, "HSE06-D3(BJ)": 7.95}}, {"state": "the second arriving gas", "is": "a molecule of H₂O", "lengths_Å": {"O85–H86": 0.96}, "stiff_vibrations_per_cm": [1629, 3778, 3882], "bonded_neighbours_Å": {"O85": "H86 0.96, H87 0.96", "H86": "O85 0.96"}, "hirshfeld_charges_e": {"O85": -0.31, "H86": 0.15}, "homo_lumo_gap_eV": {"r²SCAN+rVV10": 7.19, "HSE06-D3(BJ)": 7.95}}, {"state": "the adsorbed complex", "is": "a minimum off the path, the lowest that was found with the gas whole, which may lie at another site", "energy_eV": -1.04, "lengths_Å": {"O85–H83": 2.01, "O82–H83": 0.97, "O85–H86": 0.96, "H87–O80": 1.79, "O82–H81": 1.86}, "bonded_neighbours_Å": {"O80": "H81 0.98, Ge49 1.82", "H81": "O80 0.98", "O82": "H84 0.96, H83 0.97", "H83": "O82 0.97", "O85": "H86 0.96, H87 0.98", "H86": "O85 0.96", "H87": "O85 0.98"}, "hirshfeld_charges_e": {"O80": -0.29, "H81": 0.11, "O82": -0.25, "H83": 0.12, "O85": -0.26, "H86": 0.15, "H87": 0.1}, "gap_eV": {"r²SCAN+rVV10": 1.38, "HSE06-D3(BJ)": 1.75}, "dipole_e_Å": 0.1}, {"state": "the path's start", "is": "a minimum", "energy_eV": -0.85, "lengths_Å": {"Ge49–O82": 3.3, "O85–H83": 2.2, "Ge41–H86": 3.4, "O82–H83": 0.97, "O85–H86": 0.98, "Ge49–Ge41": 2.46}}, {"state": "the saddle", "is": "a saddle", "energy_eV": 0.87, "lengths_Å": {"Ge49–O82": 1.87, "O85–H83": 1.06, "Ge41–H86": 1.81, "O82–H83": 1.41, "O85–H86": 1.23, "Ge49–Ge41": 3.42}, "angles_deg": {"H83–O82–Ge49": 107, "Ge41–Ge49–O82": 76, "O82–H83–O85": 156, "H86–O85–H83": 92, "O85–H86–Ge41": 167, "Ge49–Ge41–H86": 57}, "imaginary_wavenumber_per_cm": 885, "stiff_vibrations_per_cm": [1432, 1564, 2055, 2058, 2277, 3707, 3714, 3775], "bonded_neighbours_Å": {"Ge41": "H86 1.81, Ge36 2.45, Ge56 2.45, Ge33 2.47", "Ge49": "O80 1.83, O82 1.87, Ge52 2.47, Ge42 2.54", "O82": "H84 0.97, Ge49 1.87", "H83": "O85 1.06", "O85": "H87 0.97, H83 1.06, H86 1.23", "H86": "O85 1.23, Ge41 1.81"}, "hirshfeld_charges_e": {"Ge41": -0.05, "Ge49": 0.29, "O82": -0.25, "H83": 0.11, "O85": -0.16, "H86": 0.04}, "gap_eV": {"r²SCAN+rVV10": 1.27, "HSE06-D3(BJ)": 1.63}, "dipole_e_Å": 0.16}, {"state": "the path's end", "is": "a minimum", "energy_eV": -0.11, "lengths_Å": {"Ge49–O82": 1.81, "O85–H83": 0.98, "Ge41–H86": 1.54, "O82–H83": 1.78, "O85–H86": 3.02, "Ge49–Ge41": 3.64}, "stiff_vibrations_per_cm": [1646, 2063, 2065, 2076, 3448, 3750, 3784, 3805], "bonded_neighbours_Å": {"Ge41": "H86 1.54, Ge36 2.43, Ge56 2.43, Ge33 2.44", "Ge49": "O80 1.81, O82 1.81, Ge52 2.50, Ge42 2.52", "O82": "H84 0.97, Ge49 1.81", "H83": "O85 0.98", "O85": "H87 0.96, H83 0.98", "H86": "Ge41 1.54"}, "hirshfeld_charges_e": {"Ge41": 0.05, "Ge49": 0.31, "O82": -0.27, "H83": 0.1, "O85": -0.28, "H86": -0.08}, "gap_eV": {"r²SCAN+rVV10": 1.39, "HSE06-D3(BJ)": 1.75}, "dipole_e_Å": -0.02}, {"state": "the surface after the step", "is": "a minimum", "lengths_Å": {"Ge49–O82": 1.79, "Ge41–H86": 1.53, "Ge49–Ge41": 3.66}, "stiff_vibrations_per_cm": [2065, 2083, 2103, 3757, 3790], "bonded_neighbours_Å": {"Ge41": "H86 1.53, Ge36 2.43, Ge56 2.43, Ge33 2.44", "Ge49": "O82 1.79, O80 1.81, Ge52 2.50, Ge42 2.54", "O82": "H84 0.97, Ge49 1.79", "H86": "Ge41 1.53"}, "hirshfeld_charges_e": {"Ge41": 0.05, "Ge49": 0.32, "O82": -0.31, "H86": -0.08}, "gap_eV": {"r²SCAN+rVV10": 1.39, "HSE06-D3(BJ)": 1.75}, "band_edges_from_the_vacuum_eV": {"r²SCAN+rVV10": {"highest_filled": -5.05, "lowest_empty": -3.65}, "HSE06-D3(BJ)": {"highest_filled": -5.26, "lowest_empty": -3.5}}, "dipole_e_Å": -0.1}, {"state": "the leaving gas", "is": "a molecule of H₂O", "lengths_Å": {"O85–H83": 0.96}, "stiff_vibrations_per_cm": [1632, 3782, 3885], "bonded_neighbours_Å": {"H83": "O85 0.96", "O85": "H83 0.96, H87 0.96"}, "hirshfeld_charges_e": {"H83": 0.15, "O85": -0.31}, "homo_lumo_gap_eV": {"r²SCAN+rVV10": 7.19, "HSE06-D3(BJ)": 7.96}}]}, "structures": {"about": "Positions in Å of the reacting groups and the atoms that hold them, with the vacuum along +z. The minima and saddles are r²SCAN+rVV10's. The slab is periodic in its plane, so two bonded atoms may be printed a cell apart.", "the path's start": "Ge33 2.83 5.65 12.74; Ge36 5.64 2.85 12.51; Ge41 4.28 4.16 14.09; Ge42 7.17 7.01 13.94; Ge49 6.22 5.16 15.21; Ge52 7.97 3.36 15.30; Ge56 3.33 2.27 15.31; O80 5.87 5.85 16.89; O82 5.19 3.26 17.71; H83 4.33 3.70 17.72; H84 5.81 3.98 17.90; O85 3.14 5.40 17.00; H86 4.02 5.83 17.04; H87 2.51 6.05 17.33", "the saddle": "Ge33 2.81 5.58 12.66; Ge36 5.67 2.92 12.53; Ge41 4.35 4.28 14.09; Ge42 7.20 6.96 14.18; Ge49 7.08 5.15 15.96; Ge52 8.25 3.08 15.31; Ge56 3.36 2.36 15.24; O80 8.16 5.74 17.30; O82 5.71 5.05 17.21; H83 4.72 5.98 16.80; H84 6.17 5.24 18.04; O85 4.15 6.53 16.10; H86 4.36 5.70 15.21; H87 3.20 6.47 16.33", "the path's end": "Ge33 2.76 5.66 12.66; Ge36 5.67 2.84 12.45; Ge41 4.19 4.13 13.90; Ge42 7.19 7.01 14.16; Ge49 6.94 5.30 15.99; Ge52 8.13 3.21 15.35; Ge56 3.37 2.31 15.28; O80 7.89 5.87 17.42; O82 5.41 5.21 16.96; H83 3.72 5.58 16.59; H84 5.68 5.43 17.87; O85 2.77 5.71 16.39; H86 5.15 5.08 14.63; H87 2.31 5.01 16.86"}, "run_times": ["relaxations with the learned potential PET-MAD and D3(BJ) (81 atoms): 99 s on 8 vCPUs (AMD EPYC).", "search for the step's paths with the learned potential PET-MAD and D3(BJ) (87 atoms): 3,295 s on 16 vCPUs (AMD EPYC).", "starts for a second search with the learned potential PET-MAD and D3(BJ) (87 atoms): 223 s on 8 vCPUs (Intel Xeon).", "searches for saddles and their ends with a learned potential, and not DFT (87 atoms): 126 s on one shared H100.", "single points on a second search's paths with the learned potential PET-MAD and D3(BJ) (87 atoms): 122 s on 4 vCPUs (AMD EPYC).", "search for the lowest product with the learned potential PET-MAD and D3(BJ), 2 runs (84 to 87 atoms): 194 to 264 s each on 16 vCPUs (Intel Xeon).", "first guesses at the step's saddles with the learned potential PET-MAD and D3(BJ) (84 atoms): 355 s on 16 vCPUs (AMD EPYC).", "relaxations with a learned potential, and not DFT (84 atoms): 42 s on one shared H100.", "checks of the proposed structures with the learned potential PET-MAD and D3(BJ) (84 atoms): 15 s on 8 vCPUs (Intel Xeon).", "search for adsorbed complexes with the learned potential PET-MAD and D3(BJ), 2 runs (87 atoms): 642 to 837 s each on 16 vCPUs (AMD EPYC).", "single points of a molecule or a capped cluster in HSE06-D3(BJ), ωB97M-V, r²SCAN+rVV10, in a triple-zeta basis, in PySCF (26 atoms): 410 s on 16 vCPUs (AMD EPYC).", "single points of a molecule or a capped cluster in HSE06-D3(BJ), ωB97M-V, r²SCAN+rVV10, in a triple-zeta basis, in PySCF, 2 runs (3 atoms): 9 to 12 s each on 8 vCPUs (AMD EPYC, Intel Xeon).", "single points of a molecule or a capped cluster in HSE06-D3(BJ), ωB97M-V, r²SCAN+rVV10, in a triple-zeta basis, in PySCF, 4 runs (29 to 32 atoms): 254 to 422 s each on 32 vCPUs (AMD EPYC, Intel Xeon)."]}